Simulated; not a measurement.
{"formula": "Ca5Ge3O", "space_group": "I4/mcm", "property": "electric field gradients and quadrupole couplings", "method": {"name": "r²SCAN", "program": "dft", "known_error": "In our tests on 74 crystals, none a known magnet or with a U, 83 quadrupole couplings lay typically 10% from the measured ones, but small ones can be far off, and in four salts with nearly degenerate d orbitals Fe's Mössbauer splittings were mostly 1.6 to 3 times too large."}, "notes": ["The gradients are for atoms at rest. Vzz is the tensor's principal value of largest size. A coupling is the size of eQVzz/h, for the isotope's tabulated quadrupole moment Q (Stone, IAEA, INDC(NDS)-0833, 2021). A site's number counts its element's sites in the structure's order.", "The gradients are those of the magnetic state, whose order, uneven filling of the orbitals or slight distortion can give a site a gradient or an asymmetry that the structure's symmetry forbids. Where it makes a site's atoms differ, the largest is given. An NQR line leaves out the hyperfine field of that order, which would split it."], "caution": "Some of these results are doubtful; see the notes after them.", "structure": {"cell": {"a": 7.753, "c": 14.647}, "sites": [["Ca", "4c", 0, 0, 0], ["Ca", "16l", 0.1572, 0.6572, 0.1579], ["Ge", "4a", 0, 0, 0.25], ["Ge", "8h", 0.387, 0.887, 0], ["O", "4b", 0, 0.5, 0.25]], "relaxed_in": "r²SCAN", "starting_structure": "a calculated one from the Alexandria database"}, "values": {"sites": {"Ca1": {"Vzz_1e21_V_per_m2": 1.95, "asymmetry": 0.0, "isotope": "43Ca", "quadrupole_coupling_size_MHz": 1.92, "highest_NQR_line_MHz": 0.412}, "Ca2": {"Vzz_1e21_V_per_m2": -3.19, "asymmetry": 0.4, "isotope": "43Ca", "quadrupole_coupling_size_MHz": 3.15, "highest_NQR_line_MHz": 0.664}, "Ge1": {"Vzz_1e21_V_per_m2": 12.0, "asymmetry": 0.0, "isotope": "73Ge", "quadrupole_coupling_size_MHz": 57.0, "highest_NQR_line_MHz": 9.49}, "Ge2": {"Vzz_1e21_V_per_m2": 2.42, "asymmetry": 0.16, "isotope": "73Ge", "quadrupole_coupling_size_MHz": 11.5, "highest_NQR_line_MHz": 1.91}, "O": {"Vzz_1e21_V_per_m2": -0.05, "asymmetry": 0.0, "Vzz_axis": "along c", "isotope": "17O", "quadrupole_coupling_size_MHz": 0.031, "highest_NQR_line_MHz": 0.009}}}, "ground_state": {"method": "r²SCAN", "program": "dft", "energy_above_hull_meV_per_atom": 99, "magnetic_order": "antiferromagnetic"}, "notes_on_the_results": {"notes": ["By Löwdin's projections, O's p orbital along the axis of Vzz holds 1.67 electrons, and the two across it 1.67 each on average. These counts move charge from anions to cations, so they compare only between sites with like neighbours, and to about 0.03 electron. In our tests an imbalance of under 0.2 electron followed the gradient poorly.", "At Ca1, Ca2, Ge1 and Ge2, a coarser mesh of k-points may change the gradient by up to a quarter, or by 0.04 × 10²¹ V/m² where it is small.", "The remaining notes are on the crystal's structure and ground state.", "Only some starts reach its moments, and DFT often gives such a metal moments that the real one lacks, so this one's may not be real."]}, "run_times": {"this_property": ["r²SCAN single point with electric field gradients, 2 runs (36 atoms, spin-polarised): 51 s (64 k-points) and 81 s (128 k-points) on 16 vCPUs (AMD EPYC).", "r²SCAN single point (36 atoms, 100 k-points, spin-polarised): 92 s on 16 vCPUs (AMD EPYC).", "Together these used 60 vCPU-minutes."]}}